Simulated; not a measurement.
{"formula": "ScAu3", "space_group": "I4/mmm", "property": "Bader charges", "method": {"name": "r²SCAN, with Bader's analysis of the density", "program": "our DFT code", "known_error": "In our tests on over 100 crystals, our DFT code's and VASP's mean charges of an element differed by 0.01 e in the median, and by about 0.3 e at most, in perchlorates, where our DFT code's match a calculation with all the electrons."}, "notes": ["Sites are numbered by element in the order of the structure's list, and are given only where an element's atoms differ by 0.05 e or more.", "A Bader charge is not an oxidation state: in a salt it's usually smaller, and in an alloy it also counts how the atoms share the space.", "Our own script averages the atoms' charges, and gives any maximum of the density on a bond between two like atoms of a non-metal or metalloid to those atoms.", "Electrons between the atoms, as in an electride, count as an atom's unless the density has a maximum there.", "The values leave out spin–orbit coupling."], "structure": {"cell": {"a": 4.227, "c": 8.042}, "sites": [["Sc", "2a", 0, 0, 0], ["Au", "2b", 0, 0, 0.5], ["Au", "4d", 0, 0.5, 0.25]], "relaxed_in": "r²SCAN", "starting_structure": "a calculated one from the Alexandria database"}, "values": {"mean_charges_e": {"Sc": 1.73, "Au": -0.58}, "charges_of_unlike_sites_e": {"Au1": -0.52, "Au2": -0.61}, "mean_basin_volumes_Å3": {"Sc": 10.3, "Au": 20.5}}, "ground_state": {"method": "r²SCAN", "program": "our DFT code", "energy_above_hull_meV_per_atom": 50, "magnetic_order": "none"}, "notes_on_the_results": {"notes": ["The remaining notes are on the crystal's structure and ground state.", "Another structure of this formula, one built by analogy with a form of LuAu₃, in space group Pmmn, lies 40 meV per atom below the crystal."]}, "run_times": {"this_property": ["Our DFT code, r²SCAN single point with Bader charges (4 atoms, 3,456 k-points): 28 s on 4 vCPUs (Intel Xeon)."]}}